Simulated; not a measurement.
{"formula": "Pd2Ag3", "space_group": "P2_1/m", "property": "orbital make-up of the electronic states", "method": {"name": "r²SCAN, with Löwdin's projections of the states", "program": "our DFT code", "known_error": "In our tests on 61 crystals, our DFT code and VASP agreed within 0.05 eV on a centre and 1 point on a share nine times in ten, but another choice of orbitals often changes a share by 10 to 60% of itself, and typically moves a centre by 0.1 eV, or by 0.3 for an early metal's d and 0.7 for a metal's p."}, "notes": ["Our DFT code projects the states on free atoms' orbitals, made orthogonal by Löwdin's method, and our own script averages over energy, so counts and shares are approximate.", "A shell's centre is the mean energy of the middle 80% of its filled states, over all its element's atoms, and its marks are the means around their 10% and 90% points. Its count includes its share of the bonds, so a formally empty shell has one too.", "Energies are from the Fermi level, and states are counted down to −12 eV. A shell may have gaps between its marks, so its centre is a mean and needn't be a level. Weight in a distant band can pull a mark far out, and the centre too.", "Densities of states are of both spins, and are converged to about 5%, except beside narrow peaks and in dips. Those at the Fermi level are averaged over about 0.1 eV, so beside a steep edge they take in its tail.", "The rest of the states lies in shells that aren't named, such as most elements' outer s, or in no orbital, as between the atoms. Most metals' empty p shells aren't projected on, so their neighbours' counts and shares take in part of that weight."], "values": {"filled_shells": {"Pd 4d": {"electrons_per_atom": 9.5, "centre_eV": -2.1, "lower_mark_eV": -4.4, "upper_mark_eV": -0.7}, "Ag 4d": {"electrons_per_atom": 9.9, "centre_eV": -4.48, "lower_mark_eV": -5.8, "upper_mark_eV": -2.7}}, "states_at_the_fermi_level_per_eV_per_atom": 0.4, "mean_states_per_eV_per_atom_in_ranges_from_the_fermi_level": {"−1.5 to 0 eV": 1.13, "−0.3 to 0 eV": 0.54, "0 to 0.3 eV": 0.31, "0 to 1.5 eV": 0.28}, "shares_at_the_fermi_level_percent": {"Pd 4d": 59, "Ag 4d": 6, "the rest": 35}, "states_at_the_fermi_level_per_eV_per_atom_of_its_element": {"Pd 4d": 0.58, "Ag 4d": 0.043}}, "structure": {"cell": {"a": 7.009, "b": 2.789, "c": 9.107, "beta": 111.56}, "sites": [["Pd", "2e", 0.1043, 0.25, 0.1406], ["Pd", "2e", 0.31, 0.25, 0.4565], ["Ag", "2e", 0.0709, 0.25, 0.6583], ["Ag", "2e", 0.532, 0.25, 0.2622], ["Ag", "2e", 0.6909, 0.25, 0.0277]], "relaxed_in": "r²SCAN", "starting_structure": "a calculated one from the Alexandria database"}, "ground_state": {"method": "r²SCAN", "program": "our DFT code", "energy_above_hull_meV_per_atom": 72, "magnetic_order": "none"}, "notes_on_the_results": {"notes": ["Within 1.5 eV of the Fermi level the density of states, per eV and atom and averaged over about 0.1 eV, is highest (1.93) at −1.00 eV. Within 1.5 eV of the Fermi level it is lowest (0.25) at +1.40 eV.", "The remaining notes are on the crystal's structure and ground state.", "Another structure of this formula, one built by analogy with a form of Pd₂Cu₃, in space group P4/mmm, lies 33 meV per atom below the crystal."]}, "run_times": {"this_property": ["Our DFT code, r²SCAN single point with density of states (10 atoms, 390 k-points, 1,840-point k-mesh for the density of states): 84 s on 16 vCPUs (Intel Xeon)."]}}